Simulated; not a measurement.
{"material": "amorphous Zr₈₃Si₁₇ oxide", "nominal_atomic_percent": {"O": 66.67, "Si": 5.67, "Zr": 27.67}, "how_its_cells_were_made": "The learned potential PET-MAD-S 1.6 cooled 6 melts of about 101 atoms (starting temperature 3400 to 4200 K) at 76 to 91 K/ps, with its pressure corrected to DFT's, to 45% of their starting temperature, and then to 300 K in a few ps. VASP, in r²SCAN+rVV10 without spin, then relaxed each glass's atoms and volume at 0 K. Springs kept the hot anions from pairing. So fast a quench leaves more disorder than a real glass has, and the composition may really crystallise or unmix.", "cell": "Number 6 of 6. One cell's values scatter about the glass's.", "atoms_in_the_cell": {"O": 66, "Si": 5, "Zr": 28}, "structure": {"method": "A learned potential's quench, last relaxed in r²SCAN+rVV10 by our DFT code.", "cubic_cell_side_angstrom": 10.741, "positions_angstrom": {"O": [[6.25, 3.78, 8.79], [8.26, 8.93, 6.96], [8.28, 8.02, 9.86], [2.97, 10.08, 6.38], [0.83, 0.38, 9.28], [10.32, 8.04, 2.41], [3.6, 1.36, 10.43], [3.23, 4.19, 9.28], [1.53, 4.9, 6.23], [5.71, 10.17, 6.54], [3.79, 1.72, 7.76], [8.46, 2.39, 10.13], [9.45, 5.25, 10.37], [4.2, 6.76, 8.56], [5.64, 0.51, 1.62], [5.69, 8.93, 8.98], [10.44, 0.88, 1.01], [5.88, 2.37, 6.14], [9.92, 3.66, 1.78], [1.47, 2.98, 1.3], [10.04, 4.75, 4.58], [7.52, 4.82, 1.69], [4.36, 8.25, 5.05], [8.42, 7.36, 4.57], [3.12, 1.25, 2.34], [4.46, 4.78, 6.84], [1.93, 10.06, 3.77], [4.65, 6.39, 1.03], [8.03, 5.64, 8.02], [2.5, 7.51, 6.87], [2.83, 7.93, 2.77], [10.64, 8.77, 10.64], [10.02, 6.31, 6.78], [8.41, 2.87, 5.3], [8.34, 1.87, 2.28], [0.08, 1.83, 3.41], [7.3, 0.63, 4.85], [0.02, 0.65, 6.92], [1.9, 1.73, 5.17], [6.1, 0.61, 9.6], [3.68, 3.85, 2.04], [10.59, 8.4, 8.06], [3.93, 2.8, 4.36], [6.6, 9.11, 4.05], [0.89, 5.79, 9.11], [0.73, 9.26, 5.86], [0.55, 2.8, 9.75], [4.81, 9.0, 0.95], [0.8, 6.98, 4.68], [8.23, 9.74, 1.09], [6.07, 2.82, 0.5], [4.77, 5.8, 3.94], [6.01, 7.22, 6.65], [1.79, 4.81, 3.65], [6.53, 5.99, 10.05], [9.71, 3.39, 7.64], [6.35, 3.19, 3.47], [2.36, 9.95, 0.87], [9.53, 9.86, 4.36], [3.1, 9.42, 8.84], [4.73, 0.21, 4.25], [7.1, 5.13, 5.16], [7.02, 7.41, 2.33], [7.95, 1.17, 7.37], [8.77, 10.58, 9.54], [1.6, 6.15, 1.08]], "Si": [[0.81, 5.37, 4.86], [9.96, 2.02, 2.02], [9.11, 9.27, 10.5], [7.4, 1.8, 5.97], [6.08, 10.33, 4.93]], "Zr": [[9.93, 1.69, 8.6], [7.36, 1.02, 0.44], [5.02, 2.35, 2.24], [5.26, 4.11, 5.1], [4.33, 8.44, 7.27], [3.72, 1.21, 5.9], [3.69, 10.04, 2.51], [6.18, 7.51, 0.57], [9.73, 6.66, 8.81], [0.54, 4.49, 0.1], [1.59, 1.24, 0.22], [4.55, 2.77, 9.24], [6.23, 7.13, 4.62], [0.37, 0.34, 4.92], [9.76, 8.16, 5.93], [7.21, 10.05, 8.12], [4.4, 10.2, 10.14], [2.33, 8.34, 4.88], [1.29, 9.77, 7.85], [5.91, 5.73, 8.11], [8.89, 4.64, 6.4], [7.56, 4.26, 10.49], [2.57, 5.57, 7.86], [3.39, 5.81, 2.3], [8.56, 8.71, 3.01], [8.25, 3.92, 3.21], [2.09, 2.8, 3.31], [1.17, 8.13, 1.35]]}}, "density": {"method": "The volume that VASP's r²SCAN+rVV10 gave after the learned potential's quench.", "known_error": "It was 4% from the measured density (root mean square) in 45 oxide glasses and dense films.", "g_per_cm3": 5.03}, "thermal_conductivity": {"method": "Calculated by the harmonic theory of Allen and Feldman, in r²SCAN+rVV10 without spin, by our plane-wave PAW DFT code. That relaxed the cell's atoms again at its volume, to 0.003 eV/Å, and found its force constants by perturbation theory, at 500 eV and Γ. They were interpolated to 4×4×4 wavevectors, with the long-ranged forces of the Born charges. A mode's diffusivity sums its couplings to the others by the heat flux, and we gave that sum's delta function a Gaussian's standard deviation of 1.2 meV, which is four spacings of the lower half of the modes. The modes have Bose–Einstein statistics, and the structure is frozen at every temperature. Anharmonicity, the long free paths of sound waves, any electrons' heat and a film's interfaces are left out.", "known_error": "It usually reads low, and it failed its check on films. For about 55 bulk oxide glasses at room temperature, it gave a median 0.8 of the measured value, and 0.65 to 1.1 for eight in ten. About a quarter of those were measured as diffusivities, which we multiplied by our own heat capacities. For 19 oxide and nitride films the median was 0.8 too, but that range was 0.5 to 1.6, and it predicted the changes between one laboratory's films no better than assuming none. In–Zn and In–Ga–Zn oxides read 0.45 to 0.75, and no oxide of Hf or Zr could be checked. Other temperatures are nearly unchecked, and the cold values can be much lower still, as Si₃N₄'s was at 100 K.", "cautions": ["Some of these results are doubtful; see the notes after them."], "at_300_k_w_per_m_k": 0.991, "along_x_y_and_z_at_300_k_w_per_m_k": [0.986, 0.971, 1.02], "by_temperature_w_per_m_k": {"100 K": 0.497, "150 K": 0.692, "200 K": 0.829, "250 K": 0.924, "300 K": 0.991, "400 K": 1.07, "500 K": 1.12, "600 K": 1.15}, "notes_on_the_results": {"cautions": ["In this cell, some interpolated modes away from Γ are imaginary, and are left out."]}}, "dielectric_response": {"method": "Perturbation theory in r²SCAN+rVV10 by our DFT code, on a shifted 2×2×2 mesh, with the ions' part from the harmonic modes at Γ. One soft mode can dominate that part in a cell.", "known_error": "These weren't themselves checked against measurements. In 356 oxide cells both constants were a median 2% above those of a method in VASP, whose static constant erred by about 25% against measured oxides. That one was 1.6 to 1.8 times too high for five of nine films with much La or Zr, and only 0.4 to 0.6 of the four highest measured constants, those of Nb₂O₅, SrTa₂O₆, LaLuO₃ and a bismuth borate.", "electronic_dielectric_constant": 4.34, "static_dielectric_constant": 21.9, "mean_born_charges_e": {"O": -2.46, "Si": 3.49, "Zr": 5.17}}, "run_times": ["r²SCAN+rVV10 relaxation, perturbation theory with a field and Allen–Feldman sums in our DFT code (99 atoms): 545 s on 16 vCPUs (AMD EPYC)."]}